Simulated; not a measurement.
{"formula": "Ti12CuIn3", "space_group": "P4/mmm", "property": "plasma frequency and Fermi velocity", "method": {"name": "r²SCAN", "program": "The DFT code and BoltzTraP2 26.3.1", "known_error": "In our tests on 28 metals, its plasma frequencies missed the measured ones by 13% in the median and were mostly too high, most of all in the magnets Fe and FeSn, at 1.7 and 2.6 times the measured."}, "notes": ["BoltzTraP2 interpolated the bands from 198 irreducible k-points. The sums over the Fermi surface are at 300 K, without spin–orbit coupling. The plasma frequency is Drude's, unscreened. All electrons are taken to have one mean free path λ, which isn't calculated. Correlations that make electrons heavier are left out.", "These are the figures of the magnetic order that is given, and can change much with that order.", "The remaining notes are on the crystal's structure and ground state.", "r²SCAN can give a metal moments that are too large, or that the real one lacks, and can choose the wrong order."], "caution": "The crystal's structure or ground state is in some doubt; see the notes after the results.", "structure": {"cell": {"a": 4.168, "c": 16.377}, "sites": [["Ti", "1a", 0, 0, 0], ["Ti", "1b", 0, 0, 0.5], ["Ti", "2g", 0, 0, 0.2375], ["Ti", "4i", 0, 0.5, 0.1115], ["Ti", "4i", 0, 0.5, 0.3688], ["Cu", "1c", 0.5, 0.5, 0], ["In", "1d", 0.5, 0.5, 0.5], ["In", "2h", 0.5, 0.5, 0.2401]], "relaxed_in": "r²SCAN", "starting_structure": "a calculated one from the Alexandria database"}, "values": {"plasma_frequency_eV": 1.86, "rms_fermi_velocity_1e5_m_per_s": 1.82, "resistivity_times_mean_free_path_1e-16_ohm_m2": 29.2, "lowest_plasma_frequency_eV": 1.45, "highest_plasma_frequency_eV": 2.04, "resistivity_times_mean_free_path_along_best_axis_1e-16_ohm_m2": 25.2, "resistivity_times_mean_free_path_along_worst_axis_1e-16_ohm_m2": 43.3, "spin_polarisation_of_current_percent": 16}, "ground_state": {"method": "r²SCAN", "program": "dft", "energy_above_hull_meV_per_atom": 41, "magnetic_order": "ferrimagnetic", "kind_of_order_is_decided_in_this_method": false}, "notes_on_the_results": {"notes": ["The plasma frequency is 2.04 eV in the ab plane and 1.45 along c, with a root mean square of 1.86.", "The resistivity times λ is 25.2 × 10⁻¹⁶ Ω m² in the ab plane and 43.3 along c, with a harmonic mean of 29.2.", "The mean plasma frequency is 1.42 eV for the majority spin and 1.21 eV for the minority spin, which add in squares. In these sums the two spins have 0.31 and 0.40 states per eV and atom, with root-mean-square velocities of 2.10 and 1.57 × 10⁵ m/s. With one relaxation time, the current's spin polarisation is 16%, in favour of the majority spin.", "The remaining notes are on the crystal's structure and ground state.", "The magnetic order is undecided, since the runs disagree on how the lowest states rank."]}, "run_times": {"this_property": ["r²SCAN single point with band energies, 5 runs (16 atoms, 726 k-points, spin-polarised): from 43 s (bands at 40 k-points) to 1.9 min (bands at 320 k-points) on 16 vCPUs (AMD EPYC), summing to 6.1 min.", "BoltzTraP2, band interpolation and Boltzmann transport, 3 runs (16 atoms, 25 bands): from 5 s (84 irreducible k-points) to 6 s (198 irreducible k-points) on 4 vCPUs (AMD EPYC), summing to 17 s.", "Together these used 99 vCPU-minutes."]}}